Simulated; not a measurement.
{"formula": "MnPtZn2", "space_group": "Fm-3m", "property": "Bader charges", "method": {"name": "r²SCAN, with Bader's analysis of the density", "program": "our DFT code", "known_error": "In our tests on over 100 crystals, our DFT code's and VASP's mean charges of an element differed by 0.01 e in the median, and by about 0.3 e at most, in perchlorates, where our DFT code's match a calculation with all the electrons."}, "notes": ["A Bader charge is not an oxidation state: in a salt it's usually smaller, and in an alloy it also counts how the atoms share the space.", "Our own script averages the atoms' charges, and gives any maximum of the density on a bond between two like atoms of a non-metal or metalloid to those atoms.", "Electrons between the atoms, as in an electride, count as an atom's unless the density has a maximum there.", "The values leave out spin–orbit coupling.", "The remaining notes are on the crystal's structure and ground state.", "r²SCAN can give a metal moments that are too large, or that the real one lacks, and can choose the wrong order."], "values": {"mean_charges_e": {"Mn": 0.75, "Pt": -1.3, "Zn": 0.28}, "mean_basin_volumes_Å3": {"Mn": 11.6, "Pt": 21.0, "Zn": 11.8}}, "structure": {"cell": {"a": 6.083}, "sites": [["Mn", "4a", 0, 0, 0], ["Pt", "4b", 0.5, 0.5, 0.5], ["Zn", "8c", 0.25, 0.25, 0.25]], "relaxed_in": "r²SCAN", "starting_structure": "a calculated one from the Open Quantum Materials Database"}, "ground_state": {"method": "r²SCAN", "program": "our DFT code", "energy_above_hull_meV_per_atom": 37, "magnetic_order": "ferromagnetic"}, "notes_on_the_results": {"notes": ["The remaining notes are on the crystal's structure and ground state.", "The crystal lies 37 meV per atom above another structure of this formula, one from OQMD in space group Pmmn."]}, "run_times": {"this_property": ["Our DFT code, r²SCAN single point with Bader charges (4 atoms, 16×16×16 k-mesh, spin-polarised): 51 s on 4 vCPUs (Intel Xeon)."]}}